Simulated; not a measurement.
{"formula": "InNbO3", "space_group": "R-3", "property": "Seebeck coefficient against doping and temperature", "of": {"carriers": "holes"}, "method": {"name": "Boltzmann equation at a constant relaxation time, on HSE06's bands with spin–orbit coupling, as our own script fitted them to its levels and r²SCAN's", "program": "The DFT code and BoltzTraP2 26.3.1", "known_error": "In our only tests with gaps over 1 eV in r²SCAN, on three oxides and TiCoSb, whose gaps reach 2.2 eV, it fell short of all 14 measured coefficients, typically by a third."}, "notes": ["BoltzTraP2 interpolated the bands from 390 k-points that symmetry leaves distinct, and misses further points near the edges by about 1 meV.", "Each mass is that of one parabolic band with as many holes and the same conductivity or Seebeck coefficient.", "The values without an axis are for grains of all orientations side by side.", "While one sign of carrier conducts, the coefficient depends on how the relaxation time changes with energy, and not on its length. The second set of values has scattering in proportion to the density of states, which in doped crystals missed measurements by more, nearly always falling short, and sometimes had the wrong sign.", "The highest power factor is sought among the dopings of 10¹⁷ to 10²¹ per cm³ that give the coefficient the carriers' own sign, and leave the Fermi level within 0.5 eV of the gap.", "Doping only moves the Fermi level in the static crystal's bands, which is crude at 10²¹ per cm³. Phonon drag and polarons are left out, and whether the crystal can be so doped or so heated isn't calculated.", "The remaining notes are on the crystal's structure and ground state.", "The gap of an oxide of Zn, Cd, In or tetravalent Sn in r²SCAN is often half the real one."], "caution": "Some of these results are doubtful; see the notes after them.", "values": {"net_doping_per_cm3": [1e+18, 1e+19, 1e+20, 1e+21], "seebeck_coefficient_microvolt_per_K": {"300 K": [411, 220, 73, null], "600 K": [503, 308, 132, null], "900 K": [558, 362, 177, null]}, "seebeck_coefficient_with_scattering_by_density_of_states_microvolt_per_K": {"300 K": [360, 174, 44, null], "600 K": [450, 255, 87, null], "900 K": [501, 304, 123, null]}, "seebeck_coefficient_by_axis_microvolt_per_K": {"a": {"300 K": [412, 221, 74, null], "600 K": [505, 309, 134, null], "900 K": [562, 365, 181, null]}, "c": {"300 K": [410, 218, 71, null], "600 K": [498, 302, 125, null], "900 K": [546, 349, 161, null]}}, "conductivity_over_relaxation_time_1e18_per_ohm_m_s": {"300 K": [0.053, 0.52, 4.9, null], "600 K": [0.05, 0.5, 4.7, null], "900 K": [0.047, 0.47, 4.4, null]}, "conductivity_over_relaxation_time_by_axis_1e18_per_ohm_m_s": {"a": {"300 K": [0.06, 0.59, 5.6, null], "600 K": [0.057, 0.57, 5.4, null], "900 K": [0.054, 0.54, 5.2, null]}, "c": {"300 K": [0.038, 0.38, 3.5, null], "600 K": [0.036, 0.35, 3.3, null], "900 K": [0.032, 0.32, 3.0, null]}}, "undoped_seebeck_coefficient_microvolt_per_K": {"900 K": 451}, "undoped_seebeck_coefficient_with_scattering_by_density_of_states_microvolt_per_K": {"900 K": 832}, "undoped_seebeck_coefficient_by_axis_microvolt_per_K": {"a": {"900 K": 506}, "c": {"900 K": 290}}, "undoped_conductivity_over_relaxation_time_1e18_per_ohm_m_s": {"900 K": 0.001}, "undoped_conductivity_over_relaxation_time_by_axis_1e18_per_ohm_m_s": {"a": {"900 K": 0.0011}, "c": {"900 K": 0.00077}}, "undoped_carriers_of_each_sign_per_cm3": {"900 K": 1.7e+16}, "fermi_level_below_the_valence_band_top_eV": {"300 K": [-0.06, 0.01, 0.14, null], "600 K": [-0.17, -0.05, 0.12, null], "900 K": [-0.31, -0.13, 0.09, null]}, "conductivity_mass_in_electron_masses": {"300 K": [0.53, 0.54, 0.58, null], "600 K": [0.56, 0.57, 0.6, null], "900 K": [0.6, 0.6, 0.63, null]}, "seebeck_mass_in_electron_masses": {"300 K": [0.53, 0.53, 0.55, null], "600 K": [0.54, 0.54, 0.55, null], "900 K": [0.55, 0.55, 0.56, null]}, "highest_power_factor_over_relaxation_time_1e10_W_per_m_K2_s": {"300 K": 3.0, "600 K": 8.2, "900 K": 14}, "doping_at_that_power_factor_per_cm3": {"300 K": 3e+19, "600 K": 1e+20, "900 K": 2e+20}, "seebeck_coefficient_at_that_power_factor_microvolt_per_K": {"300 K": 131, "600 K": 135, "900 K": 143}, "gap_of_these_bands_eV": 1.53}, "structure": {"cell": {"a": 5.294, "c": 21.86}, "sites": [["In", "6c", 0, 0, 0.1156], ["Nb", "6c", 0, 0, 0.3419], ["O", "18f", 0.003, 0.375, 0.95]], "relaxed_in": "r²SCAN", "starting_structure": "a calculated one from the Open Quantum Materials Database"}, "ground_state": {"method": "r²SCAN", "program": "dft", "energy_above_hull_meV_per_atom": 61, "magnetic_order": "none"}, "notes_on_the_results": {"notes": ["The bands are r²SCAN's, corrected by a fit to HSE06's own levels at 45 k-points. Near the edges the fit misses a point that is left out of it by about 2 meV, on average.", "The bands have a gap of 1.53 eV, against a gap of 1.09 eV in r²SCAN with spin–orbit coupling.", "Within 0.3 eV of their top, the valence bands have maxima at Γ (one valley).", "The undoped values hang on the gap, and the coefficient above all on the assumption that electrons and holes have the same relaxation time. At 900 K they hold only for a perfect crystal, since a real one's defects can outnumber so few carriers. At 900 K the coefficient can be tens of μV/K off, since the sums count no state over 18 kT from the Fermi level. At 300 and 600 K the gap is too wide for the sums to give them.", "A null Seebeck coefficient at one doping is where the Fermi level would lie over 0.5 eV beyond the gap, which wasn't calculated.", "The remaining notes are on the crystal's structure and ground state.", "The crystal's relaxation moved far from the starting structure."]}, "run_times": {"this_property": ["r²SCAN+SOC single point with band energies, 6 runs (10 atoms, 81 k-points): from 6 s (bands at 5 k-points) to 23 s (bands at 132 k-points) on 16 vCPUs, summing to 88 s.", "Gaussian-process model of a hybrid's correction to the bands, 3 runs: 2 s each on 4 vCPUs, summing to 6 s.", "HSE06+SOC single point with band energies, 2 runs (10 atoms, 25 k-points, light settings): 91 s (bands at 18 k-points) and 1.8 min (bands at 22 k-points) on 16 vCPUs (AMD EPYC).", "BoltzTraP2, band interpolation and Boltzmann transport (10 atoms, 6 bands, 390 irreducible k-points): 6 s on 4 vCPUs (Intel Xeon).", "BoltzTraP2, band interpolation and search for valleys (10 atoms, 6 bands, 390 irreducible k-points): 3 s on 4 vCPUs (Intel Xeon).", "Together these used 77 vCPU-minutes."]}}